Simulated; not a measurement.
{"formula": "BaZrO3", "space_group": "Pm-3m", "property": "the elastic constants, and the bulk, shear and Young's moduli", "method": {"name": "small strains, starting from the crystal as relaxed in revPBE+D3", "program": "our DFT code", "run_in": "revPBE+D3", "as_run": ["Our DFT code strained the relaxed crystal, in revPBE+D3."], "in_general": "The cell is strained slightly along each independent direction, its atoms are relaxed, and the elastic constants are read from the stresses, in the ground state's own method and magnetic order. The moduli are Hill's means for a dense polycrystal at 0 K. They say how a perfect crystal gives at first, and nothing of when it yields or breaks. Our DFT code, VASP or ABINIT gives the forces and stresses, and our own scripts fit the constants to them. Outside our DFT code they also relax the atoms, and they correct VASP's stress for its cutoff."}, "notes": ["Our DFT code strained the relaxed crystal, in revPBE+D3."], "structure": {"cell": {"a": 4.206}, "sites": [["Ba", "1a", 0, 0, 0], ["Zr", "1b", 0.5, 0.5, 0.5], ["O", "3c", 0, 0.5, 0.5]], "relaxed_in": "revPBE+D3", "starting_structure": "a measured one from the Crystallography Open Database"}, "values": {"bulk_modulus_in_GPa": 152, "shear_modulus_in_GPa": 95, "Young's_modulus_in_GPa": 236}, "notes_on_the_results": {"notes": ["Elastic constants in GPa (atoms relaxed under strains of about 1%): C₁₁ = 302, C₁₂ = 76.6, C₄₄ = 84.7.", "A polycrystal, by Hill's mean: bulk modulus 152 GPa, shear modulus 95.0 GPa, Young's modulus 236 GPa, Poisson's ratio 0.24."]}, "run_times": {"this_calculation": ["Our DFT code, revPBE+D3 relaxation in a fixed cell for the elastic constants, 2 runs (5 atoms, 256 k-points, 1 step): 3 to 9 s each on 4 vCPUs (Intel Xeon)."]}}